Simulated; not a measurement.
{"title": "The resistivity that dilute O adds to RuSi (CsCl type)", "method": "Plane-wave PAW DFT in our DFT code, at 570 eV with a Fermi–Dirac smearing of 0.1 eV. In a small cell of 64 sites, r²SCAN relaxed each defect from one or more shaken starts with no symmetry, and the lowest end was searched for lower electronic and magnetic states in each functional but LAK, which is run without spin, and only where r²SCAN finds no moment. A moment that gains under 0.01 eV is dropped. That form, and up to two within 0.2 eV of it, were then relaxed with their symmetry held in a large cell of 216 sites at the crystal's own lattice, which chose between them. The resistivity is that of a lone defect in the infinite metal, to all orders in the large cell's self-consistent potential (on 3×3×3 k-points), and is averaged over its equivalent sites and orientations. One at.% is one defect for each 100 of the crystal's atoms. PBEsol, RPBE and LAK take the same structure, scaled to their own volume of the crystal. It's the cold, dilute limit, with no phonons, clusters or Kondo effect, and with no spin–orbit coupling unless that is named.", "our tests": "In our r²SCAN tests on about ten symmetric defects in six good metals, a denser mesh or a smearing of 0.04 eV changed the resistivity by at most 2%, and a cell of half the size by at most 4% (or 5% for one very weak scatterer). On 28 impurities' places, about twice as many fresh starts of the same kinds found nothing lower by more than about 0.01 eV, but other kinds of start often did. The functionals' spread is no bound on the error. Every guest between the sites also had a separate search, which began with it in a host atom's place. That found a lower form for about one in twelve, all in compounds, and their records give that form or tell of it. About half of all the guests between the sites also had a wider search in VASP, which led to a form lower than ours for about 4% of them, so some of the rest probably have one too. Where H, B, C, N, O, F, P, S, Cl or Ar stands for a host atom, it was also searched from farther off that site. That found a lower form or pair at about one site in five, as their records say. Other guests had that search only in a few roomy hosts. About 600 of the searched sites also had a wider search in VASP, which led to a still lower form or pair at about 4% of them, so some of the rest probably have one too.", "lab check": "This method passed its lab check on elemental metals. The main method differed from the measured residual resistivities of 67 solutes and vacancies, in 12 elemental metals, by 30% on average, where our limit for passing is 35%. The 6 vacancies were off by a factor of 1.6 on average (5 too high), and the 12 solutes in cobalt by a factor of 1.6 on average (11 too low). The worst was a magnetic solute, too low by a factor of 4.9 in r²SCAN, but within a quarter in three other functionals. The main method differed from 6 less certain values, among them Ru's only two, by a factor of 2.3 on average. We found no measurement for Rh, Ir or a compound.", "host": {"formula": "RuSi", "structure": "CsCl type", "space group": "Pm-3m (221)", "a, b and c in r²SCAN, Å": [2.914, 2.914, 2.914]}, "defects": [{"defect": "O between the sites", "the added resistivity in the dilute limit, in µΩ·cm per at.%, as a mean over directions": {"r²SCAN": 13.0, "PBEsol": 12.3, "RPBE": 11.3, "LAK": 13.3}, "the methods' range, as % of their mean": 16, "that resistivity from the small cell, in r²SCAN": {"relaxed": 31.9}, "the relaxed defect, in r²SCAN": {"nearest atoms' distances from it, Å (and those of their sites in the perfect crystal)": ["2 Si at 1.71 (1.48)"], "largest move of a host atom, Å": 0.33, "swelling of the crystal at a fixed number of sites, Å³, from the stress": 11.9, "Bader charge, e": -1.66, "host atoms' median Bader charges, e": {"Si": 0.78, "Ru": -0.78}}, "search": {"starts": 5, "of which ended in this form": 5}, "doubts": ["Some of these results are doubtful; see the notes after them."], "notes_on_the_results": {"doubts": ["The small cell's value is 145% higher, so the large one's may not have converged."]}}, {"defect": "O bound to a vacancy on the Si site", "the added resistivity in the dilute limit, in µΩ·cm per at.%, as a mean over directions": {"r²SCAN": 39.8, "PBEsol": 42.7, "RPBE": 41.1, "LAK": 36.9}, "the methods' range, as % of their mean": 14, "that resistivity from the small cell, in r²SCAN": {"relaxed": 45.2, "with the host's atoms left on their sites": 45.1}, "the relaxed defect, in r²SCAN": {"nearest atoms' distances from it, Å (and those of their sites in the perfect crystal)": ["1 Si at 1.64 (1.32)"], "largest move of a host atom, Å": 0.31, "distance from the site's middle, Å": 1.59, "swelling of the crystal at a fixed number of sites, Å³, from the stress": 2.8, "Bader charge, e": -1.44, "host atoms' median Bader charges, e": {"Si": 0.78, "Ru": -0.78}}, "search": {"starts": 6, "of which ended in this form": 3, "next lowest ends, in r²SCAN": [{"eV higher, in the small cell": 1.15, "nearest atoms": {"Ru": 2}, "shortest distance, Å": 2.04}, {"eV higher, in the small cell": 3.91, "nearest atoms": {"Si": 1, "Ru": 1}, "shortest distance, Å": 1.65}]}}, {"defect": "O bound to a vacancy on the Ru site", "the added resistivity in the dilute limit, in µΩ·cm per at.%, as a mean over directions": {"r²SCAN": 11.2, "PBEsol": 11.0, "RPBE": 10.8, "LAK": 11.4}, "the methods' range, as % of their mean": 5, "that resistivity from the small cell, in r²SCAN": {"relaxed": 14.4, "with the host's atoms left on their sites": 14.8}, "the relaxed defect, in r²SCAN": {"nearest atoms' distances from it, Å (and those of their sites in the perfect crystal)": ["2 Si at 1.76 (1.83)", "1 Ru at 2.12 (1.94)"], "largest move of a host atom, Å": 0.19, "distance from the site's middle, Å": 1.12, "swelling of the crystal at a fixed number of sites, Å³, from the stress": -0.6, "Bader charge, e": -1.6, "host atoms' median Bader charges, e": {"Si": 0.78, "Ru": -0.77}}, "search": {"starts": 6, "of which ended in this form": 5, "next lowest ends, in r²SCAN": [{"eV higher, in the small cell": 0.57, "nearest atoms": {"Si": 3, "Ru": 1}, "shortest distance, Å": 1.81}]}, "doubts": ["Some of these results are doubtful; see the notes after them."], "notes_on_the_results": {"doubts": ["The small cell's value is 29% higher, so the large one's may not have converged."]}}], "where it sits": {"about": "Each place's energy over the lowest one's, in eV, with any host atom that it replaces returned to the crystal. Vibrations are left out, and this doesn't say how much dissolves. The energies depend on the host's chemical potentials, and are given at the two outer bounds, where one of its own point defects costs nothing. A compound that forms a second phase first can stop an eV or more short of either. A functional is left out if those defects lack it, or if in it they would form by themselves. A place that is lowest at both bounds is lowest at any composition, and otherwise these don't settle it. From the small cell to the large one, the difference between the host's two chemical potentials moves in r²SCAN by about 0.8 eV at the bound that is rich in Ru and 0.3 eV at the bound that is rich in Si, so these energies may not have converged.", "at the bound that is rich in Ru": {"between the sites": {"r²SCAN": 1.69, "PBEsol": 1.13, "RPBE": 1.19}, "bound to a vacancy on the Ru site": {"r²SCAN": 0.0, "PBEsol": 0.0, "RPBE": 0.0}}, "at the bound that is rich in Si": {"between the sites": {"r²SCAN": 2.42, "PBEsol": 2.68, "RPBE": 2.43}, "bound to a vacancy on the Si site": {"r²SCAN": 2.29, "PBEsol": 3.28, "RPBE": 2.73}, "bound to a vacancy on the Ru site": {"r²SCAN": 0.0, "PBEsol": 0.0, "RPBE": 0.0}}, "halfway between those": {"between the sites": {"r²SCAN": 2.05, "PBEsol": 1.9, "RPBE": 1.81}, "bound to a vacancy on the Si site": {"r²SCAN": 1.56, "PBEsol": 1.73, "RPBE": 1.49}, "bound to a vacancy on the Ru site": {"r²SCAN": 0.0, "PBEsol": 0.0, "RPBE": 0.0}}}, "series": ["The resistivity of O between the sites in conductors for wiring", "The resistivity of foreign atoms between the sites of RuSi (CsCl type)", "The resistivity of O in place of an atom in conductors for wiring", "The resistivity of foreign atoms on the Si site of RuSi (CsCl type)", "The resistivity of foreign atoms on the Ru site of RuSi (CsCl type)"], "structures, in r²SCAN": {"crystal": {"primitive vectors, Å": [[2.9138, 0.0, 0.0], [0.0, 2.9138, 0.0], [0.0, 0.0, 2.9138]], "atoms, Å": ["Si 1.4569 1.4569 1.4569", "Ru 0 0 0"], "supercell, in primitive vectors": [[3, 3, 3], [-3, 3, -3], [-3, -3, 3]]}, "O between the sites": {"place in the crystal, Å": [0.0, 1.188, 1.457], "nearest atoms, from there": ["O 0 0 0", "Si -1.682 0.316 0", "Si 1.682 0.316 0", "Ru 0 -1.39 -1.721", "Ru 0 -1.39 1.721", "Ru 0 1.935 -1.593", "Ru 0 1.935 1.593", "Si 1.383 -2.656 0", "Si -1.383 -2.656 0", "Si -1.392 0.271 2.922", "Si 1.392 0.271 2.922", "Si 1.392 0.271 -2.922", "Si -1.392 0.271 -2.922", "Ru 2.889 -1.189 -1.462", "Ru 2.889 -1.189 1.462", "Ru -2.889 -1.189 -1.462", "Ru -2.889 -1.189 1.462", "Si -1.414 3.209 0", "Si 1.414 3.209 0", "Ru 2.905 1.739 -1.464", "Ru -2.905 1.739 -1.464", "Ru -2.905 1.739 1.464", "Ru 2.905 1.739 1.464", "Si 1.47 -2.703 2.976", "Si 1.47 -2.703 -2.976", "Si -1.47 -2.703 2.976", "Si -1.47 -2.703 -2.976"]}, "O bound to a vacancy on the Si site": {"place in the crystal, Å": [1.457, 1.457, 1.457], "nearest atoms, from there": ["O 0 -1.589 0", "Ru 1.492 1.487 -1.492", "Ru -1.492 1.487 -1.492", "Ru -1.492 1.487 1.492", "Ru 1.492 1.487 1.492", "Ru 1.592 -1.429 -1.592", "Ru 1.592 -1.429 1.592", "Ru -1.592 -1.429 -1.592", "Ru -1.592 -1.429 1.592", "Si 0 2.805 0", "Si 2.856 0.027 0", "Si -2.856 0.027 0", "Si 0 0.027 2.856", "Si 0 0.027 -2.856", "Si 0 -3.226 0", "Si 0 2.901 -2.901", "Si 2.901 2.901 0", "Si -2.901 2.901 0", "Si 0 2.901 2.901", "Si 0 -2.879 2.931", "Si 0 -2.879 -2.931", "Si 2.931 -2.879 0", "Si -2.931 -2.879 0", "Si 2.931 -0.003 2.931", "Si 2.931 -0.003 -2.931", "Si -2.931 -0.003 2.931", "Si -2.931 -0.003 -2.931"]}, "O bound to a vacancy on the Ru site": {"place in the crystal, Å": [0.0, 0.0, 0.0], "nearest atoms, from there": ["O 0 1.03 0.442", "Si 1.359 -1.342 -1.344", "Si -1.359 -1.342 -1.344", "Si -1.421 1.327 1.434", "Si 1.421 1.327 1.434", "Si 1.393 -1.412 1.416", "Si -1.393 -1.412 1.416", "Si 1.503 1.44 -1.515", "Si -1.503 1.44 -1.515", "Ru 0 -2.893 0.017", "Ru 0 0.013 -2.894", "Ru 2.946 -0.017 -0.007", "Ru -2.946 -0.017 -0.007", "Ru 0 -0.069 3.059", "Ru 0 3.089 -0.053", "Ru 2.89 2.904 0.002", "Ru -2.89 2.904 0.002", "Ru 0 -2.896 -2.899", "Ru 0 2.909 2.904", "Ru 2.916 -2.915 0.004", "Ru -2.916 -2.915 0.004", "Ru 2.916 -0.006 2.922", "Ru -2.916 -0.006 2.922", "Ru 2.927 -0.001 -2.925", "Ru -2.927 -0.001 -2.925", "Ru 0 2.923 -2.934", "Ru 0 -2.943 2.936"]}}, "run_times": ["r²SCAN relaxation of the perfect crystal in our DFT code (2 atoms): 6 s on 8 vCPUs (AMD EPYC).", "r²SCAN relaxations from several starts, without symmetry, in our DFT code, 3 runs (64 to 65 atoms): 1,137 to 2,535 s each on 16 vCPUs (Intel Xeon 6975P-C, Intel Xeon Platinum 8259CL).", "r²SCAN search for lower electronic states in our DFT code, 3 runs (64 to 65 atoms): 605 to 885 s each on 16 vCPUs (Intel Xeon, Intel Xeon 6975P-C, Intel Xeon Platinum 8259CL).", "PBEsol stresses of the perfect crystal, for its volume, in our DFT code (2 atoms): 8 s on 8 vCPUs (AMD EPYC).", "PBEsol search for lower electronic states in our DFT code, 3 runs (64 to 65 atoms): 184 to 433 s each on 16 vCPUs (Intel Xeon, Intel Xeon 6975P-C).", "RPBE stresses of the perfect crystal, for its volume, in our DFT code (2 atoms): 8 s on 8 vCPUs (AMD EPYC).", "RPBE search for lower electronic states in our DFT code, 3 runs (64 to 65 atoms): 179 to 238 s each on 16 vCPUs (Intel Xeon, Intel Xeon 6975P-C).", "r²SCAN relaxation in our DFT code, 3 runs (216 to 217 atoms): 1,156 to 1,878 s each on 16 vCPUs (AMD EPYC 9755, Intel Xeon, Intel Xeon Platinum 8375C).", "r²SCAN residual resistivity in our DFT code, 8 runs (64 to 217 atoms): 72 to 950 s each on 16 vCPUs (AMD EPYC 9R45, Intel Xeon, Intel Xeon 6975P-C).", "PBEsol residual resistivity in our DFT code, 3 runs (216 to 217 atoms): 635 to 915 s each on 16 vCPUs (AMD EPYC 9755, Intel Xeon Platinum 8375C).", "RPBE residual resistivity in our DFT code, 3 runs (216 to 217 atoms): 380 to 1,221 s each on 16 vCPUs (Intel Xeon, Intel Xeon 6975P-C, Intel Xeon Platinum 8259CL).", "LAK stresses of the perfect crystal, for its volume, in our DFT code (2 atoms): 13 s on 8 vCPUs (AMD EPYC).", "LAK residual resistivity in our DFT code, 2 runs (216 to 217 atoms): 1,138 to 1,289 s each on 16 vCPUs (AMD EPYC 9755, Intel Xeon).", "r²SCAN single point on the perfect supercell in our DFT code, 2 runs (64 to 216 atoms): 9 to 50 s each on 16 vCPUs (AMD EPYC, Intel Xeon).", "PBEsol single point on the perfect supercell in our DFT code (216 atoms): 47 s on 16 vCPUs (Intel Xeon).", "RPBE single point on the perfect supercell in our DFT code (216 atoms): 43 s on 16 vCPUs (Intel Xeon Platinum 8488C).", "r²SCAN stresses of the perfect crystal, for its volume, in our DFT code (2 atoms): 15 s on 8 vCPUs (AMD EPYC).", "LAK residual resistivity in our DFT code, in which at least one calculation stopped for want of memory: 423 s on 16 vCPUs (Intel Xeon).", "LAK residual resistivity in our DFT code (216 atoms): 31 s on one H100."]}